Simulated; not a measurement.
{"formula": "AgAuBr3", "space_group": "P-1", "property": "Bader charges", "method": {"name": "r²SCAN+rVV10, with Bader's analysis of the density", "program": "our DFT code", "known_error": "In our tests on over 100 crystals, our DFT code's and VASP's mean charges of an element differed by 0.01 e in the median, and by about 0.3 e at most, in perchlorates, where our DFT code's match a calculation with all the electrons."}, "notes": ["Sites are numbered by element in the order of the structure's list, and are given only where an element's atoms differ by 0.05 e or more.", "A Bader charge is not an oxidation state: in a salt it's usually smaller, and in an alloy it also counts how the atoms share the space.", "Our own script averages the atoms' charges, and gives any maximum of the density on a bond between two like atoms of a non-metal or metalloid to those atoms.", "Electrons between the atoms, as in an electride, count as an atom's unless the density has a maximum there.", "The values leave out spin–orbit coupling.", "The remaining notes are on the crystal's structure and ground state.", "Without a U, r²SCAN+rVV10 can turn an insulating oxide or halide with moments into a metal.", "r²SCAN+rVV10 can give a metal moments that are too large, or that the real one lacks, and can choose the wrong order."], "caution": "The crystal's structure or ground state is in some doubt; see the notes after the results.", "values": {"mean_charges_e": {"Ag": 0.54, "Au": 0.44, "Br": -0.33}, "charges_of_unlike_sites_e": {"Br1": -0.29, "Br2": -0.34, "Br3": -0.35}, "mean_basin_volumes_Å3": {"Ag": 19.5, "Au": 22.3, "Br": 31.3}}, "structure": {"cell": {"a": 6.698, "b": 7.223, "c": 6.885, "alpha": 87.91, "beta": 66.19, "gamma": 64.76}, "sites": [["Ag", "2i", 0.1664, 0.4811, 0.1556], ["Au", "2i", 0.1804, 0.9816, 0.6757], ["Br", "2i", 0.0122, 0.7655, 0.5671], ["Br", "2i", 0.3062, 0.2374, 0.7649], ["Br", "2i", 0.37, 0.7128, 0.8835]], "relaxed_in": "r²SCAN+rVV10", "starting_structure": "a calculated one from the Alexandria database"}, "ground_state": {"method": "r²SCAN+rVV10", "program": "our DFT code", "energy_above_hull_meV_per_atom": 78, "magnetic_order": "antiferromagnetic", "kind_of_order_is_decided_in_this_method": false}, "notes_on_the_results": {"notes": ["The remaining notes are on the crystal's structure and ground state.", "The magnetic order is undecided, since the lowest states are too close to rank with confidence."]}, "run_times": {"this_property": ["Our DFT code, r²SCAN+rVV10 single point with Bader charges (10 atoms, 392 k-points, spin-polarised): 3.8 min on 16 vCPUs (Intel Xeon)."]}}